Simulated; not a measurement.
{"formula": "PdF3", "space_group": "R-3c", "property": "a calculation that gave no result", "of": {"calculation": "magnetocrystalline anisotropy", "settings": {"functional": "r2SCAN", "self-consistent": false}}, "method": {"name": "magnetocrystalline anisotropy, for the crystal as relaxed in r²SCAN", "program": "dft"}, "notes": ["The remaining notes are on the crystal's structure and ground state.", "A real form can lie above another if it is made at high pressure or temperature. DFT can also misrank two forms, as r²SCAN puts rutile above anatase, and hcp Co above bcc.", "Without a U, r²SCAN can turn an insulating oxide or halide with moments into a metal.", "r²SCAN can give a metal moments that are too large, or that the real one lacks, and can choose the wrong order."], "caution": "The crystal's structure or ground state is in some doubt; see the notes after the results.", "structure": {"cell": {"a": 5.032, "c": 14.111}, "sites": [["Pd", "6b", 0, 0, 0], ["F", "18e", 0.3508, 0, 0.25]], "relaxed_in": "r²SCAN", "starting_structure": "a calculated one from the Materials Project"}, "ground_state": {"method": "r²SCAN", "program": "dft", "energy_above_hull_meV_per_atom": 20, "magnetic_order": "ferromagnetic"}, "notes_on_the_results": {"notes": ["The anisotropy is not settled, since the spins' response to spin–orbit coupling could not be solved.", "The remaining notes are on the crystal's structure and ground state.", "The crystal lies 20 meV per atom above another structure of this formula, one from our own calculations in space group R-3.", "The Pd ions lie on a symmetry axis and, by a rough count from the net moment, may have their d level partly filled, and no run started from a Jahn–Teller distortion that alternates from ion to ion. So r²SCAN could have missed a gap that needs such a distortion, or an order of the orbitals or charges."]}, "run_times": {"this_calculation": ["r²SCAN single point with force-theorem magnetic anisotropy, stopped by an error (8 atoms, 432 k-points, spin-polarised): 8 s on 16 vCPUs (AMD EPYC)."]}}